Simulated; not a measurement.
{"formula": "TaB2", "space_group": "P6/mmm", "property": "the elastic constants, and the bulk, shear and Young's moduli", "method": {"name": "small strains, starting from the crystal as relaxed in vdW-DF3-opt2", "program": "VASP 6.6.1", "run_in": "vdW-DF3-opt2", "as_run": ["VASP strained the relaxed crystal, in vdW-DF3-opt2."], "in_general": "The cell is strained slightly along each independent direction, its atoms are relaxed, and the elastic constants are read from the stresses, in the ground state's own method and magnetic order. The moduli are Hill's means for a dense polycrystal at 0 K. They say how a perfect crystal gives at first, and nothing of when it yields or breaks. Our DFT code, VASP or ABINIT gives the forces and stresses, and our own scripts fit the constants to them. Outside our DFT code they also relax the atoms, and they correct VASP's stress for its cutoff."}, "notes": ["VASP strained the relaxed crystal, in vdW-DF3-opt2."], "values": {"bulk_modulus_in_GPa": 311, "shear_modulus_in_GPa": 198, "Young's_modulus_in_GPa": 491}, "structure": {"cell": {"a": 3.09, "c": 3.315}, "sites": [["Ta", "1a", 0, 0, 0], ["B", "2d", "1/3", "2/3", 0.5]], "relaxed_in": "vdW-DF3-opt2", "starting_structure": "a measured one from the Crystallography Open Database"}, "notes_on_the_results": {"notes": ["Elastic constants in GPa (atoms relaxed under strains of about 2%, x along a and y in the plane of a and b): C₁₁ = 604, C₁₂ = 143, C₁₃ = 217, C₃₃ = 444, C₄₄ = 214.", "A polycrystal, by Hill's mean: bulk modulus 311 GPa, shear modulus 198 GPa, Young's modulus 491 GPa, Poisson's ratio 0.24."]}, "run_times": {"this_calculation": ["The learned potential PET-OMat, finite-difference Hessian to precondition DFT's relaxation, 4 runs (3 atoms): 1 to 9 s each on 4 vCPUs (AMD EPYC), summing to 20 s.", "VASP, vdW-DF3-opt2 relaxation in a fixed cell for the elastic constants, 4 runs (3 atoms, 12,672 k-points): from 39 s (1 step) to 3.9 min (2 steps) on 16 vCPUs, summing to 9.3 min.", "Together these used 2.5 vCPU-hours."]}}